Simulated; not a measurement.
{"formula": "SrGeO3", "space_group": "C2/c", "property": "electric field gradients and quadrupole couplings", "method": {"name": "r²SCAN", "program": "dft", "known_error": "In our tests on 74 crystals, 83 quadrupole couplings of various elements lay typically 10% from the measured ones, and within 25% four times in five, though small ones can be far off."}, "notes": ["The gradients are for atoms at rest. Vzz is the tensor's principal value of largest size. A coupling is the size of eQVzz/h, for the isotope's tabulated quadrupole moment Q (Stone, IAEA, INDC(NDS)-0833, 2021). A site's number counts its element's sites in the structure's order.", "The remaining notes are on the crystal's structure and ground state.", "The gap in r²SCAN is typically 20 to 30% too narrow, by our tests."], "structure": {"cell": {"a": 12.562, "b": 7.273, "c": 11.265, "beta": 111.34}, "sites": [["Sr", "4c", 0.25, 0.25, 0], ["Sr", "8f", 0.0858, 0.2437, 0.4993], ["Ge", "4e", 0, 0.8433, 0.25], ["Ge", "8f", 0.1295, 0.4525, 0.2463], ["O", "4e", 0, 0.3504, 0.25], ["O", "8f", 0.0506, 0.0612, 0.899], ["O", "8f", 0.1161, 0.3011, 0.7486], ["O", "8f", 0.1251, 0.4066, 0.0951], ["O", "8f", 0.2276, 0.4038, 0.3944]], "relaxed_in": "r²SCAN", "starting_structure": "a measured one from the Crystallography Open Database"}, "values": {"sites": {"Sr1": {"Vzz_1e21_V_per_m2": -6.82, "asymmetry": 0.34, "isotope": "87Sr", "quadrupole_coupling_size_MHz": 50.3, "highest_NQR_line_MHz": 8.3}, "Sr2": {"Vzz_1e21_V_per_m2": 3.58, "asymmetry": 0.43, "isotope": "87Sr", "quadrupole_coupling_size_MHz": 26.4, "highest_NQR_line_MHz": 4.33}, "Ge1": {"Vzz_1e21_V_per_m2": -15.7, "asymmetry": 0.3, "isotope": "73Ge", "quadrupole_coupling_size_MHz": 74.2, "highest_NQR_line_MHz": 12.3}, "Ge2": {"Vzz_1e21_V_per_m2": -15.4, "asymmetry": 0.27, "isotope": "73Ge", "quadrupole_coupling_size_MHz": 73.1, "highest_NQR_line_MHz": 12.1}, "O1": {"Vzz_1e21_V_per_m2": 9.56, "asymmetry": 0.57, "Vzz_axis": "along a", "isotope": "17O", "quadrupole_coupling_size_MHz": 5.92, "highest_NQR_line_MHz": 1.68}, "O2": {"Vzz_1e21_V_per_m2": 9.64, "asymmetry": 0.02, "Vzz_axis": "towards a neighbouring Ge", "isotope": "17O", "quadrupole_coupling_size_MHz": 5.97, "highest_NQR_line_MHz": 1.79}, "O3": {"Vzz_1e21_V_per_m2": 9.49, "asymmetry": 0.57, "Vzz_axis": "at 24° to its shortest bond (to Ge)", "isotope": "17O", "quadrupole_coupling_size_MHz": 5.88, "highest_NQR_line_MHz": 1.67}, "O4": {"Vzz_1e21_V_per_m2": 10.1, "asymmetry": 0.01, "Vzz_axis": "towards a neighbouring Ge", "isotope": "17O", "quadrupole_coupling_size_MHz": 6.22, "highest_NQR_line_MHz": 1.87}, "O5": {"Vzz_1e21_V_per_m2": 9.82, "asymmetry": 0.03, "Vzz_axis": "towards a neighbouring Ge", "isotope": "17O", "quadrupole_coupling_size_MHz": 6.08, "highest_NQR_line_MHz": 1.82}}}, "ground_state": {"method": "r²SCAN", "program": "dft", "energy_above_hull_meV_per_atom": 0, "magnetic_order": "none"}, "notes_on_the_results": {"notes": ["By Löwdin's projections, O2's p orbital along the axis of Vzz holds 1.52 electrons, and the two across it 1.76 each on average; O4's p orbital along the axis of Vzz holds 1.52 electrons, and the two across it 1.76 each on average; O5's p orbital along the axis of Vzz holds 1.52 electrons, and the two across it 1.76 each on average. These counts move charge from anions to cations, so they compare only between sites with like neighbours, and to about 0.03 electron. They can explain a change of tens of percent in a gradient, but no smaller one."]}, "run_times": {"this_property": ["r²SCAN single point with electric field gradients (30 atoms, 75 k-points): 16 s on 16 vCPUs (AMD EPYC).", "r²SCAN single point (30 atoms, 75 k-points): 19 s on 16 vCPUs (Intel Xeon).", "Together these used 9.3 vCPU-minutes."]}}